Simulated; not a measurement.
{"formula": "BiSbI6", "space_group": "C2", "property": "one free layer's structure and bands, and the energy to peel it off the crystal", "method": {"name": "r²SCAN+rVV10, with HSE06 for the gap that is marked so", "program": "dft", "known_error": "In our tests its exfoliation energies lay within the wide scatter of measurements for three crystals and 35% under the one measurement for a fourth, the gaps of 11 monolayers were on average a fifth narrower than tunnelling spectra give on a substrate (which itself narrows them), and the ionisation energies of three dichalcogenides were within 0.15 eV of the usual values on a substrate, so that with the narrow gaps their affinities came out 0.4 to 0.6 eV too large, while wide-gap BN's ionisation energy was 1.5 eV too small. Those tests were all without HSE06."}, "notes": ["The layer's other figures leave out spin–orbit coupling.", "The shortest contact between the crystal's layers is I–I.", "The layer was relaxed with about 14 Å of vacuum between its images, keeping its symmetry, and wasn't tested for distortions or unstable vibrations. Its cell is converged to about 0.3% by its stress, with any steps made between relaxations in fixed cells.", "The space group and the ground state are the bulk crystal's, as are the sizes of the errors in the later notes, though their warnings about the method hold for the layer too.", "The remaining notes are on the crystal's structure and ground state.", "Without spin–orbit coupling, the gap in r²SCAN+rVV10 of a compound of Pb, Bi or Po can be far wider than the real one, as it is in PbTe and Bi₂Te₃.", "With spin–orbit coupling a gap in r²SCAN+rVV10 is usually too narrow, so it needn't be nearer the real one than the gap without."], "caution": "Some of these results are doubtful; see the notes after them.", "structure": {"free_layer": {"layer_group_in_its_standard_setting": "p312", "cell": {"a": 7.505, "b": 7.505, "gamma": 120.0}, "columns": ["element", "x", "y", "height_Å"], "atoms": [["Bi", 0.0, 0.0, 0.0], ["Sb", 0.6667, 0.3333, 0.0], ["I", 0.3391, 0.0092, -1.793], ["I", 0.6701, 0.6609, -1.793], ["I", 0.9908, 0.3299, -1.793], ["I", 0.3391, 0.3299, 1.793], ["I", 0.6701, 0.0092, 1.793], ["I", 0.9908, 0.6609, 1.793]], "relaxed_in": "r²SCAN+rVV10"}, "bulk_crystal": {"cell": {"a": 7.478, "b": 12.958, "c": 7.411, "beta": 109.47}, "sites": [["Bi", "2a", 0, 0, 0], ["Sb", "2a", 0, 0.6665, 0], ["I", "4c", 0.2464, 0.8306, 0.2604], ["I", "4c", 0.2444, 0.6667, 0.7459], ["I", "4c", 0.2476, 0.5033, 0.2554]], "relaxed_in": "r²SCAN+rVV10", "starting_structure": "a calculated one from the Open Quantum Materials Database"}}, "values": {"exfoliation_energy_meV_per_Å2": 12.0, "exfoliation_energy_meV_per_atom": 73, "exfoliation_energy_from_a_better_stacking_meV_per_Å2": 12.3, "layer_band_gap_eV": 2.57, "layer_gap_is_direct": false, "layer_least_direct_gap_eV": 2.7, "layer_valence_top_at": "a point 0.5 of the way from Γ to M", "layer_conduction_bottom_at": "Γ", "layer_band_gap_hse06_eV": 2.92, "layer_band_gap_with_spin_orbit_eV": 1.73, "layer_ionisation_energy_eV": 6.42, "layer_electron_affinity_eV": 3.85, "layer_magnetic_order": "none", "layer_thickness_between_outermost_nuclei_Å": 3.59, "layer_strain_when_freed_percent": {"least": 0.3, "greatest": 0.4}, "layer_spacing_in_the_crystal_Å": 6.99, "shortest_contact_between_layers_Å": 4.18}, "ground_state": {"method": "r²SCAN+rVV10", "program": "dft", "energy_above_hull_meV_per_atom": 2, "magnetic_order": "none"}, "notes_on_the_results": {"notes": ["By an estimate from runs of rigid layers, the crystal would gain 0.2 meV/Å² by sliding its layers to another stacking.", "Where the edges lie is less sure than the gap, since other valleys may come close.", "In HSE06, by the DFT code, at the same positions and without spin–orbit coupling, the layer's gap is 2.92 eV, indirect by 0.16 eV. The crystal's gap in HSE06 is 2.62 eV.", "In the DFT code's r²SCAN+rVV10, the layer's gap is 1.73 eV with spin–orbit coupling and 2.57 eV without."]}, "run_times": {"this_property": ["r²SCAN+rVV10 single point, 9 runs (8 atoms): from 11 s to 24 s (both of those: 36 k-points) on 4 vCPUs (Intel Xeon), summing to 2.8 min.", "r²SCAN+rVV10 relaxation in a fixed cell, 4 runs (8 atoms, 9 k-points, cell with vacuum): from 22 s (4 steps) to 31 s (5 steps) on 4 vCPUs (Intel Xeon), summing to 1.8 min.", "r²SCAN+rVV10 single point with band energies, 4 runs (8 atoms, 9 k-points, bands at 31 k-points, cell with vacuum): 9 to 12 s each on 16 vCPUs (AMD EPYC), summing to 43 s.", "r²SCAN+rVV10 single point with band energies, 4 runs (8 atoms, 9 k-points, bands at 19 k-points, cell with vacuum): 33 to 58 s each on 4 vCPUs (Intel Xeon), summing to 3.3 min.", "HSE06 single point with band energies (8 atoms, 12 k-points, bands at 4 k-points, cell with vacuum): 72 s on 32 vCPUs (AMD EPYC).", "HSE06 single point with band energies (8 atoms, 3×3×3 k-mesh, bands at 8 k-points): 20 s on 16 vCPUs (AMD EPYC).", "r²SCAN+rVV10+SOC single point with band energies, 2 runs (8 atoms, 12 k-points, cell with vacuum): 18 s (bands at 10 k-points) and 29 s (with a search for the band edges over many further k-points) on 16 vCPUs (AMD EPYC).", "Together these used 99 vCPU-minutes."]}}